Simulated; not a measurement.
{"formula": "Ca12MgZn6", "space_group": "Im-3", "property": "electric field gradients and quadrupole couplings", "method": {"name": "r²SCAN", "program": "dft", "known_error": "In our tests on 74 crystals, 83 quadrupole couplings of various elements lay typically 10% from the measured ones, and within 25% four times in five, though small ones can be far off."}, "notes": ["The gradients are for atoms at rest. Vzz is the tensor's principal value of largest size. A coupling is the size of eQVzz/h, for the isotope's tabulated quadrupole moment Q (Stone, IAEA, INDC(NDS)-0833, 2021)."], "caution": "Some of these results are doubtful; see the notes after them.", "structure": {"cell": {"a": 10.601}, "sites": [["Ca", "24g", 0, 0.1856, 0.2961], ["Mg", "2a", 0, 0, 0], ["Zn", "12e", 0.1185, 0, 0.5]], "relaxed_in": "r²SCAN", "starting_structure": "a calculated one from the Alexandria database"}, "values": {"sites": {"Ca": {"Vzz_1e21_V_per_m2": 1.29, "asymmetry": 0.48, "isotope": "43Ca", "quadrupole_coupling_size_MHz": 1.27, "highest_NQR_line_MHz": 0.266}, "Mg": {"Vzz_1e21_V_per_m2": 0.0}, "Zn": {"Vzz_1e21_V_per_m2": 2.85, "asymmetry": 0.56, "Vzz_axis": "along ⟨100⟩", "isotope": "67Zn", "quadrupole_coupling_size_MHz": 8.41, "highest_NQR_line_MHz": 2.39}}}, "ground_state": {"method": "r²SCAN", "program": "dft", "energy_above_hull_meV_per_atom": 25, "magnetic_order": "none"}, "notes_on_the_results": {"notes": ["At Ca, a coarser mesh of k-points may change the gradient by up to a quarter, or by 0.04 × 10²¹ V/m² where it is small."]}, "run_times": {"this_property": ["r²SCAN single point with electric field gradients, 2 runs (19 atoms): 11 s (6×6×6 k-mesh) and 13 s (7×7×7 k-mesh) on 16 vCPUs (AMD EPYC)."]}}